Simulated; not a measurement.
{"formula": "Y2O2(CN2)", "space_group": "P-3m1", "property": "infrared spectrum", "method": {"name": "r²SCAN, from the harmonic vibrations at Γ and the Born charges", "program": "dft", "known_error": "In our tests of r²SCAN on 200 measured infrared and Raman lines of 41 crystals, half of the frequencies were within 1.6% and nine in ten within 7%, soft ones worst, but no intensity was compared with a measurement."}, "notes": ["By symmetry, the optical modes are 3A1g + 3Eg, seen in Raman spectra alone; and 3A2u + 3Eu, seen in infrared spectra alone.", "The lines are at their harmonic, transverse frequencies. Stability away from Γ wasn't calculated. Intensities are areas, averaged over directions and for a mole of the formula as it's written. A relative one has the largest as 100, and is null where symmetry forbids the line. Brackets give the direction of the field that is absorbed. Only the main shares of the kinetic energy are given. A line with no motion named may still stretch bonds.", "The remaining notes are on the crystal's structure and ground state.", "The gap in r²SCAN is typically 20 to 30% too narrow, by our tests."], "structure": {"cell": {"a": 3.708, "c": 8.18}, "sites": [["Y", "2d", "1/3", "2/3", 0.3226], ["C", "1a", 0, 0, 0], ["O", "2d", "1/3", "2/3", 0.6033], ["N", "2c", 0, 0, 0.15]], "relaxed_in": "r²SCAN", "starting_structure": "a calculated one from the Materials Project"}, "values": {"infrared_active_lines": 6, "strongest_line_cm-1": 2135, "its_intensity_km_per_mol": 3475, "total_intensity_km_per_mol": 7629, "highest_polar_longitudinal_frequency_cm-1": 2229, "lines": [{"frequency_cm-1": 121, "symmetry": "Eg", "relative_intensity": null, "raman_active": true, "kinetic_energy": "Y 79%, N 16%"}, {"frequency_cm-1": 203, "symmetry": "Eu (⊥ c)", "relative_intensity": 18, "raman_active": false, "kinetic_energy": "N 55%, C 27%, Y 18%", "motion": "shifts CN₂ groups"}, {"frequency_cm-1": 222, "symmetry": "Eg", "relative_intensity": null, "raman_active": true, "kinetic_energy": "N 82%, Y 18%", "motion": "turns CN₂ groups"}, {"frequency_cm-1": 252, "symmetry": "A1g", "relative_intensity": null, "raman_active": true, "kinetic_energy": "Y 96%"}, {"frequency_cm-1": 268, "symmetry": "A2u (∥ c)", "relative_intensity": 21, "raman_active": false, "kinetic_energy": "N 53%, Y 24%, C 20%", "motion": "shifts CN₂ groups"}, {"frequency_cm-1": 422, "symmetry": "Eu (⊥ c)", "relative_intensity": 52, "raman_active": false, "kinetic_energy": "O 87%", "motion": "stretches Y–O"}, {"frequency_cm-1": 447, "symmetry": "A2u (∥ c)", "relative_intensity": 25, "raman_active": false, "kinetic_energy": "O 83%", "motion": "stretches Y–O"}, {"frequency_cm-1": 480, "symmetry": "Eg", "relative_intensity": null, "raman_active": true, "kinetic_energy": "O 95%", "motion": "stretches Y–O"}, {"frequency_cm-1": 480, "symmetry": "A1g", "relative_intensity": null, "raman_active": true, "kinetic_energy": "O 96%", "motion": "stretches Y–O"}, {"frequency_cm-1": 654, "symmetry": "Eu (⊥ c)", "relative_intensity": 3, "raman_active": false, "kinetic_energy": "C 68%, N 32%", "motion": "bends CN₂ groups"}, {"frequency_cm-1": 1328, "symmetry": "A1g", "relative_intensity": null, "raman_active": true, "kinetic_energy": "N 100%", "motion": "stretches C–N symmetrically"}, {"frequency_cm-1": 2135, "symmetry": "A2u (∥ c)", "relative_intensity": 100, "raman_active": false, "kinetic_energy": "C 71%, N 29%", "motion": "stretches C–N antisymmetrically"}]}, "ground_state": {"method": "r²SCAN", "program": "dft", "energy_above_hull_meV_per_atom": 0, "magnetic_order": "none"}, "notes_on_the_results": {"notes": ["The Born charges, as means over directions and each element's atoms, are 3.82 for Y, 1.53 for C, −2.55 for O and −2.04 for N."]}, "run_times": {"this_property": ["r²SCAN DFPT Γ-point phonons, permittivity and Born charges with their ground state (7 atoms, 108 k-points, 108-point k-mesh for the density and further k-points of its own for the field's response): 22 s on 4 vCPUs (AMD EPYC)."]}}